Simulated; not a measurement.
{"formula": "KCoF3", "space_group": "Pm-3m", "property": "a calculation that gave no result", "of": "the bulk modulus, at the volume where the RPA's energy is least", "method": {"name": "the RPA on the bulk modulus, starting from the crystal as relaxed in r²SCAN+U (U = 2.3 eV on Co)", "program": "Our DFT code; VASP 6.6.1", "in_general": "Exact exchange plus correlation in the random-phase approximation (RPA), on r²SCAN's orbitals, at five volumes, without vibrations. The ground state's own method gives the curve's shape. Against measurements listed by Goldzak et al. (2022) and Levämäki et al. (2014), it missed on average by 2% for seven simple insulators, 4% for ten nonmagnetic transition metals and 7% for five soft metals. r²SCAN missed by 3, 8 and 6%. VASP gives the exchange and correlation energies, or our DFT code for a soft metal, and in a check the other repeats them. Our own scripts choose the cells, combine and extrapolate the runs, and fit the curve."}, "notes": ["Its times may leave out other runs that it had begun."], "structure": {"cell": {"a": 4.064}, "sites": [["K", "1a", 0, 0, 0], ["Co", "1b", 0.5, 0.5, 0.5], ["F", "3c", 0, 0.5, 0.5]], "relaxed_in": "r²SCAN+U (U = 2.3 eV on Co)", "starting_structure": "a measured one from the Crystallography Open Database"}, "notes_on_the_results": {"notes": ["The calculation failed at 3 of its 5 volumes, as at 13.43 Å³ per atom. Started afresh, as the RPA's runs are, r²SCAN didn't reach the state that it was relaxed in. It gave up to 2.7 μB on an atom, and no gap."]}, "run_times": {"this_calculation": ["Our DFT code, r²SCAN+U relaxation in a fixed cell, 7 runs (10 atoms, 7×7×7 k-mesh, spin-polarised, 1 step): 9 to 30 s each on 16 vCPUs, summing to 1.9 min."]}}